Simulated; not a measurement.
{"formula": "SrPt3O6", "space_group": "Cmmm", "property": "spin–orbit splittings at the band edges", "method": {"name": "r²SCAN with spin–orbit coupling", "program": "dft", "known_error": "In our tests on 11 semiconductors with no atom heavier than tellurium, r²SCAN's split-off energies were typically 5% under the measured ones (in Carrier and Wei, arXiv:cond-mat/0403409), while its gaps are usually too narrow, and its spin splittings have had only one test against measurement (Sakano et al., arXiv:1205.3005)."}, "notes": ["The bands, and so the gap, were made self-consistent with spin–orbit coupling, with no atom moved.", "The crystal has an inversion, which with time reversal keeps every level twofold, so no band's spins are split.", "Coordinates of k are in the reciprocal axes of the conventional cell."], "caution": "The crystal's structure or ground state is in some doubt; see the notes after the results.", "values": {"r²SCAN_gap_without_the_coupling_eV": 0.12, "r²SCAN_gap_with_the_coupling_eV": 0.11, "valence_top_at": "zone-boundary point k = (0.5, 0.5, 0.5)", "conduction_bottom_at": "zone-boundary point k = (0, 1, 0.5)", "valence_spin_splitting_meV": 0, "valence_spin_splitting_coefficient_α_eV_Å": 0, "conduction_spin_splitting_meV": 0, "conduction_spin_splitting_coefficient_α_eV_Å": 0}, "structure": {"cell": {"a": 7.333, "b": 10.387, "c": 3.245}, "sites": [["Sr", "2a", 0, 0, 0], ["Pt", "2b", 0.5, 0, 0], ["Pt", "4f", 0.25, 0.25, 0.5], ["O", "4j", 0, 0.1721, 0.5], ["O", "8p", 0.2008, 0.3679, 0]], "relaxed_in": "r²SCAN", "starting_structure": "a calculated one, made by putting other elements into a structure from the Materials Project or the Crystallography Open Database and relaxing it with the learned potential PET-OMat"}, "ground_state": {"method": "r²SCAN", "program": "dft", "energy_above_hull_meV_per_atom": 27, "magnetic_order": "none"}, "notes_on_the_results": {"notes": ["Without the coupling, neither edge is a threefold level that lies clear of the other bands, so no split-off energy is given.", "The remaining notes are on the crystal's structure and ground state.", "In r²SCAN, a gap as narrow as this crystal's is often half the real one, or less."]}, "run_times": {"this_property": ["r²SCAN+SOC single point with band energies (10 atoms, 120 k-points, with a search for the band edges over many further k-points): 10 s on 16 vCPUs (AMD EPYC)."]}}